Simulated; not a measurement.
{"fragment": "CH2", "formula": "CH2", "covered_by": "CH2CHCHCH2*, 2 in the cell, or 1.8 a nm²", "face": "Mo(110)", "about": "Part of a network of reactions for the thermal atomic layer deposition of Mo on itself. The slab was cut from the crystal at rev-vdW-DF2's lattice (a = 3.149 Å), and is 6.7 Å thick, with its lowest 50% of atoms held. In rev-vdW-DF2's tests of this slab with Cl, CO and an adatom, a finer k-mesh than the energies' moved an energy of adsorption by up to 0.03 eV (1.5%), a wider cell (where the site was the same) by 0.02 eV (0.8%), and more held layers by 0.02 eV (0.9%), where the percentages are of those energies' mean size. ", "method": "Plane-wave PAW DFT in our DFT code. rev-vdW-DF2 made the structures and vibrations, from starts that learned potentials proposed, and r²SCAN+rVV10, optB88-vdW and RPBE are single points on those structures. optB88-vdW is close kin to rev-vdW-DF2, so their agreement shows little. RPBE has no dispersion, so it binds large fragments too weakly, to the slab and to each other. A star marks what is adsorbed. Energies are electronic, with no zero-point energy unless they say so. PET-MAD ran with D3 dispersion. The slab is Mo64, with its lowest 32 atoms held, in a cell of 1.12 nm² by 22.5 Å, with a dipole correction. Its k-mesh is 2×2 shifted for structures and 3×3 for energies, which are extrapolated from a Gaussian smearing of 0.2 eV. Each energy had a search for lower electronic states. rev-vdW-DF2's also tested for a magnet, and the other methods have spin only where it found one. In a bond or a structure the slab's atoms are marked (s) and the layer's (l), and z is from the slab's highest atom under the layer alone. Atoms count as bonded within 1.22 times the sum of their covalent radii plus 0.1 Å, and hollows of different stacking aren't told apart. Wavenumbers are with the slab held still, so by the reduced mass the stretch of a bond to one of its atoms is too low, by up to about half where that atom is much the lighter. The layer is held still too, so the stretch of a heavy atom's bond to one of its light atoms can be several times too low. The layer's copies are spectators, and whatever the equation names is added to them. Every structure has that same count, which stay whole on the slab but are arranged anew, and its energy is taken against the layer alone, as its own search arranged it, which needn't be the lowest way. What is added can squeeze the spectators into the rest of a small cell, which can cost more than on a wide face at this coverage. Only a metal atom that is added, bare or in a complex, may bond to spectators, and not if one of its ligands is their like. Any other bond to one counts as another species, and so as another step. Whether such a layer would form, or last at a process's temperature, isn't tested here.", "the_layer_alone_in_rev-vdW-DF2": {"copies_by_their_bonds": {"C to 2 Mo (×4); H to 1 Mo": 1, "C to 1 Mo; C to 2 Mo (×2); C to 3 Mo; H to 1 Mo (×2)": 1}}, "known_errors": ["Against 9 binding energies of H, O and small molecules on Ru, Rh and Ir, derived from measurements, the mean absolute error was 0.33 eV (29% of the mean size) in rev-vdW-DF2, 0.49 (43%) in r²SCAN+rVV10, 0.33 (29%) in optB88-vdW and 0.29 (25%) in RPBE. In rev-vdW-DF2, all of them were too strong. RPBE's error is mostly that of NH₃ and two alkanes, which it binds too weakly or not at all. In rev-vdW-DF2, 7 differences between them of over 0.2 eV (0.61 on average) were 25% off, and 100% had the right sign. So rev-vdW-DF2 missed our pass mark (0.2 eV and 25%, with differences under 50% off and 85% right in sign). Trends between faces are barely tested. No measured case had a halogen, a precursor or a large ligand, or was on Mo or a compound.", "That check is of clean faces. Among spectators only two values were checked, water's binding among O on Ru and CO's barrier to burning among O on Rh (with 0.44 of a layer, against the measured 0.5), and the mean absolute error was 0.18 eV (20% of the mean size) in rev-vdW-DF2, 0.33 (37%) in r²SCAN+rVV10, 0.18 (21%) in optB88-vdW and 0.27 (30%) in RPBE. These are too few for a pass.", "A lower arrangement may exist. A fragment that is no step's reactant has seldom had such a start.", "Of 161 random states and tops on covered faces, a search twice as long from another seed found one lower by over 0.1 eV for 29 (18%), by 1.12 eV at most, and only a higher one for 25. It found one for 1 of the 2 that had none.", "In 14 random cases with no spin in the narrower cells, VASP's r²SCAN+rVV10 gave the saddles' heights over their two ends within 0.008 eV of this program's on average (1.0% of their mean size), and 0.04 eV at worst."], "search": "The learned potential PET-MAD relaxed 72 starts, and then 32 changes to the lowest. Some were set aside, as a spectator broke up (7 starts); it bonded to a spectator (2 starts). Another learned potential relaxed the lowest again. DFT relaxed 5 of the proposed structures.", "reaction": "CH4(g) → CH2* + H2(g)", "its_energy_eV": {"covered": {"rev-vdW-DF2": 0.25, "r²SCAN+rVV10": 0.19, "optB88-vdW": 0.3, "RPBE": 0.75, "range": "0.56 eV, 150% of their mean size (0.11 eV without RPBE)", "signs": "agree"}, "clean": {"rev-vdW-DF2": 0.24, "r²SCAN+rVV10": 0.19, "optB88-vdW": 0.3, "RPBE": 0.71}}, "rise_from_the_clean_face_eV": {"rev-vdW-DF2": 0.0, "r²SCAN+rVV10": 0.0, "optB88-vdW": 0.0, "RPBE": 0.04, "range": "0.04 eV, of values near zero (0.00 eV without RPBE)", "signs": "too near zero to tell"}, "in_rev-vdW-DF2": {"bonded": "C to 3 Mo; H to 1 Mo", "bonded_on_the_clean_face": "C to 3 Mo; H to 1 Mo", "bonds_to_the_slab_Å": {"C1–Mo(s)": [2.21, 2.22, 2.25], "H3–Mo(s)": [2.0]}, "own_bonds_Å": {"C1–H2": 1.1, "C1–H3": 1.16}, "bader_charge_e": -0.83, "bader_charges_e": {"C1": -0.83, "H2": 0.05, "H3": -0.05}, "work_function_eV": {"the_layer_alone": 3.87, "with_it": 3.74}, "wavenumbers_cm-1": "194 290 339 472 538 622 1422 2327 2937", "to_the_nearest_spectators_Å": ["C1–H(l) 3.02", "H3–H(l) 3.65"], "structure_Å": "C1 0.00 0.00 1.33; H2 -0.50 -0.28 2.27; H3 1.00 0.41 1.75; Mo(s) -0.48 -1.62 -0.12; Mo(s) -1.40 0.99 -0.12; Mo(s) 1.33 1.00 -0.13; H(l) 1.99 -2.12 2.12; H(l) 4.50 1.44 1.90"}, "run_times": ["a search for a fragment's layers with the learned potential PET-MAD (114 atoms): 840 s on 16 vCPUs (AMD EPYC).", "anneals by molecular dynamics, and relaxations with a learned potential, and not DFT (84 atoms): 120 s on one shared H100.", "relaxations with a learned potential, and not DFT, 2 runs (84 to 87 atoms): 1 to 2 s each on one shared H100.", "rev-vdW-DF2 relaxation of a slab in our DFT code, 9 runs (84 to 87 atoms): 75 to 159 s each on 16 vCPUs (AMD EPYC, Intel Xeon).", "rev-vdW-DF2 single point on a slab in our DFT code, with a search for lower electronic states, 4 runs (84 to 87 atoms): 33 to 390 s each on 16 vCPUs (AMD EPYC).", "a search for a fragment's poses with the learned potential PET-MAD (67 atoms): 75 s on 16 vCPUs (AMD EPYC).", "a search for a fragment's poses among spectators with the learned potential PET-MAD (87 atoms): 204 s on 16 vCPUs (AMD EPYC).", "r²SCAN+rVV10 single point on a slab in our DFT code, with a search for lower electronic states, 2 runs (84 to 87 atoms): 150 to 206 s each on 16 vCPUs (AMD EPYC).", "optB88-vdW single point on a slab in our DFT code, with a search for lower electronic states, 2 runs (84 to 87 atoms): 70 to 76 s each on 16 vCPUs (AMD EPYC, Intel Xeon).", "RPBE single point on a slab in our DFT code, with a search for lower electronic states, 2 runs (84 to 87 atoms): 57 to 102 s each on 16 vCPUs (AMD EPYC, Intel Xeon).", "rev-vdW-DF2 force constants of an adsorbate by finite differences in our DFT code (87 atoms): 857 s on 16 vCPUs (Intel Xeon)."]}